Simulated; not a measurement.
{"formula": "Ba3GeS5", "space_group": "Pnma", "property": "relaxed structure and ground state", "method": {"name": "rev-vdW-DF2", "program": "VASP 6.6.1", "in_general": "The crystal is relaxed with density functional theory in VASP, a plane-wave PAW code, using rev-vdW-DF2, a nonlocal van der Waals functional, with spin. DFT starts from a learned potential's guess (PET-MAD or PET-OMat) where that lies near the starting structure, and from the starting structure too where the guess goes far. A few collinear magnetic orders are tried wherever a moment survives, and the relaxation keeps the starting symmetry unless such an order lowers it. All this is at 0 K, for perfectly ordered crystals, without zero-point energy, spin–orbit coupling or a Hubbard U. VASP gives the energies, forces and stresses, and our own optimiser moves the atoms and the cell, with the stress corrected for the finite cutoff."}, "structure": {"cell": {"a": 11.965, "b": 9.564, "c": 8.592}, "sites": [["Ba", "4c", 0.0195, 0.25, 0.1124], ["Ba", "8d", 0.1822, 0.0174, 0.5768], ["Ge", "4c", 0.4006, 0.25, 0.8058], ["S", "4c", 0.2164, 0.25, 0.8489], ["S", "4c", 0.2652, 0.25, 0.3179], ["S", "4c", 0.5009, 0.25, 0.0214], ["S", "8d", 0.055, 0.5581, 0.1788]], "relaxed_in": "rev-vdW-DF2", "starting_structure": "a measured one from the Crystallography Open Database", "before_relaxation": {"space_group": "Pnma", "cell": {"a": 12.053, "b": 9.55, "c": 8.598}, "sites": [["Ba", "4c", 0.0215, 0.25, 0.1114], ["Ba", "8d", 0.1808, 0.0182, 0.5771], ["Ge", "4c", 0.4008, 0.25, 0.805], ["S", "4c", 0.2196, 0.25, 0.851], ["S", "4c", 0.2664, 0.25, 0.3186], ["S", "4c", 0.4972, 0.25, 0.0214], ["S", "8d", 0.0571, 0.5592, 0.1806]]}}, "values": {"volume_Å3_per_atom": 27.31, "density_g_per_cm3": 4.36, "formation_energy_eV_per_atom": -1.726, "band_gap_eV": 1.99, "least_direct_gap_eV": 2.08, "magnetic_order": "none"}, "measured": ["Measured at an unlisted temperature: a = 12.053 Å, b = 9.550 Å and c = 8.598 Å (Pan et al., Journal of Solid State Chemistry, 2014; COD 1562237). The relaxed volume is 0.7% smaller. In the measured cell, the relaxed fractional coordinates put every atom within 0.05 Å of its measured place."], "notes_on_the_results": {"notes": ["Relaxed Ba₃GeS₅: space group Pnma, 36 atoms in the primitive cell, 27.31 Å³ per atom, 4.36 g/cm³", "Neighbours: Ba1 has 8 S at 3.03 to 3.43 Å [BaS₈ triangular dodecahedron]. Ba2 has 9 S at 3.22 to 3.81 Å and 1 Ge at 3.60 Å. Ge has 4 S (2 at 2.20, 1 at 2.21 and 1 at 2.24 Å) [GeS₄ tetrahedron, angles 107 to 113°]. S1 and S3 have 1 Ge at 2.21 to 2.24 Å and 5 Ba at 3.15 to 3.44 Å. S2 has 6 Ba at 3.10 to 3.43 Å. S4 has 1 Ge at 2.20 Å and 5 Ba at 3.03 to 3.81 Å.", "Formation energy: −1.726 eV per atom, from bcc Ba (space group Im-3m), Ge (space group Fd-3m) and orthorhombic S₈ (space group Fddd).", "Magnetism: no moments survive from a start with parallel spins.", "Band gap (rev-vdW-DF2): 1.99 eV, indirect, from Γ to a point near k = (0, 0, 0.42). The least direct gap is 2.08 eV, at a point near k = (0, 0, 0.25). Here k is in the reciprocal axes of the conventional cell."]}, "run_times": {"this_calculation": ["The learned potential PET-MAD, first guess at the structure, which DFT may not use (36 atoms): 13 s on 4 vCPUs (AMD EPYC).", "VASP, rev-vdW-DF2 single point, 2 runs (36 atoms): 5.5 min (8 k-points, spin-polarised, light settings) and 6.8 min (24 k-points) on 32 vCPUs.", "The learned potential PET-OMat, finite-difference Hessian to precondition DFT's relaxation (36 atoms): 11 s on 4 vCPUs (AMD EPYC).", "VASP, rev-vdW-DF2 relaxation (36 atoms, 8 k-points, 4 steps): 8.8 min on 32 vCPUs (AMD EPYC).", "VASP, rev-vdW-DF2 single point with band energies (36 atoms, 12 k-points, bands at 70 k-points): 15 min on 32 vCPUs (AMD EPYC).", "Together these used 19 vCPU-hours."]}}